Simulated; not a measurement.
{"material": "amorphous Ga₀.₉Mg₀.₁O₁.₄₅ on Ge", "family": "amorphous insulators on silicon, germanium and other cubic channels", "design": {"channel": "Ge", "host": "Ga", "guest": "Mg", "share": 0.1, "nitrogen": 0}, "what": "one cell of amorphous Ga₀.₉Mg₀.₁O₁.₄₅", "formula": "Ga46Mg5O74", "method": "Quenched from the melt with the learned potential PET-MAD, which also gave the vibrations, and relaxed with its cell in r²SCAN (our DFT code). The gap with vibrations is from one snapshot, so its difference from the gap at rest is noisy. A gap is at Γ. It passes over one filled level for every 20 anions, and up to as many empty ones that are spread over fewer than ten atoms. The optical permittivity is from r²SCAN in VASP.", "check_against_measurements": {"summary": "This method failed its check, against internal photoemission from one group on 12 channels and photoemission from seven groups on silicon. Between channels, a change in the insulator's conduction edge over the channel's valence edge was 0.68 eV off (root mean square), where 0.5 was allowed and predicting no change gives 0.70. A change of insulator was 0.69 eV off for electrons, against 0.64, and 0.87 for holes, against 0.92. Without silica, both were about twice as far off as predicting no change. Against internal photoemission, the conduction edges of insulators other than silica lay 0.5 eV too low on silicon, on average, and 0.5 eV too high on germanium. Barriers for holes were 0.7 eV too high on average, and Al₂O₃'s and HfO₂'s on silicon 0.9 to 2.3 eV too high. Nine of the alloy channels weren't compared, SiGe among them. The channel's gap, which the barrier for electrons subtracts, is unchecked, as are the density, the permittivity and the bonds.", "properties": {}}, "caveats": ["By our own rule, a cell is partly crystallised if its cations' strongest Bragg peak is over half a perfect crystal's. Glassy ones have 0.15 to 0.4 of it, and some lie between.", "The hybrid's gaps of these glasses can miss those of real films by about 2 eV either way. Silica's is 9.9 eV against a measured 8.9 (Afanas'ev and Stesmans, 2000)."], "quench_ps": 15.0, "partly_crystallised": false, "density_g_cm3": 4.94, "optical_permittivity_zz": 3.441, "gap_ev": {"r2scan": 2.711, "hse06": 3.855, "dielectric_dependent_pbe0": 4.995, "dielectric_dependent_pbe0_with_vibrations": 4.74}, "cations": {"Ga": {"anions_around": 4.587, "median_bond_angstrom": 1.887}, "Mg": {"anions_around": 4.4, "median_bond_angstrom": 2.001}}, "largest_force_left_ev_angstrom": 0.051, "structure_from_learned_potential": {"lattice_angstrom": [[11.487, 0.0, 0.0], [0.0, 11.487, 0.0], [0.0, 0.0, 11.487]], "sites_fractional": [["Ga", 0.6313, 0.9485, 0.6811], ["O", 0.6693, 0.6618, 0.4532], ["O", 0.0148, 0.0399, 0.9668], ["O", 0.3964, 0.1997, 0.7695], ["Ga", 0.3561, 0.6426, 0.462], ["O", 0.0655, 0.8571, 0.6389], ["O", 0.034, 0.2605, 0.1192], ["Ga", 0.1833, 0.2739, 0.0322], ["Mg", 0.3036, 0.7464, 0.9375], ["Mg", 0.596, 0.6946, 0.8538], ["Ga", 0.8369, 0.5921, 0.9579], ["O", 0.7219, 0.3399, 0.7423], ["O", 0.5898, 0.905, 0.5269], ["Ga", 0.8767, 0.5315, 0.2293], ["O", 0.8712, 0.6902, 0.6328], ["Ga", 0.8059, 0.7896, 0.7412], ["O", 0.2283, 0.351, 0.1893], ["O", 0.2391, 0.0358, 0.3197], ["O", 0.4723, 0.4738, 0.1071], ["O", 0.7686, 0.7273, 0.8879], ["O", 0.9349, 0.8563, 0.8308], ["Ga", 0.6104, 0.5627, 0.1135], ["O", 0.5391, 0.6759, 0.2161], ["Ga", 0.8056, 0.2214, 0.8022], ["O", 0.5138, 0.3322, 0.3021], ["Ga", 0.3962, 0.336, 0.1852], ["O", 0.5092, 0.3106, 0.5874], ["O", 0.2273, 0.0998, 0.0531], ["Ga", 0.8164, 0.0903, 0.5964], ["O", 0.0598, 0.5656, 0.2076], ["Ga", 0.8953, 0.3133, 0.0566], ["Ga", 0.4748, 0.1869, 0.363], ["O", 0.4432, 0.7771, 0.4207], ["Ga", 0.9166, 0.0553, 0.1036], ["Ga", 0.686, 0.9694, 0.4125], ["O", 0.7646, 0.0854, 0.8808], ["Ga", 0.1511, 0.9989, 0.6142], ["Ga", 0.9541, 0.1182, 0.3964], ["O", 0.8938, 0.507, 0.8304], ["O", 0.3468, 0.318, 0.0136], ["Ga", 0.4583, 0.2503, 0.9138], ["Ga", 0.0103, 0.8165, 0.035], ["Ga", 0.827, 0.6349, 0.4847], ["O", 0.4345, 0.6681, 0.6129], ["O", 0.8684, 0.2192, 0.494], ["Ga", 0.1805, 0.5303, 0.6534], ["O", 0.9852, 0.6617, 0.9999], ["Ga", 0.4793, 0.9635, 0.9005], ["O", 0.4355, 0.5074, 0.4367], ["Ga", 0.081, 0.3371, 0.2563], ["O", 0.6027, 0.5204, 0.7111], ["O", 0.3188, 0.2734, 0.4161], ["O", 0.1566, 0.257, 0.8624], ["O", 0.4216, 0.9162, 0.1959], ["Mg", 0.5892, 0.4709, 0.361], ["O", 0.0937, 0.6365, 0.7424], ["Ga", 0.496, 0.1507, 0.6442], ["O", 0.4173, 0.1668, 0.207], ["Ga", 0.5739, 0.9722, 0.2073], ["O", 0.9142, 0.5049, 0.5323], ["O", 0.8663, 0.471, 0.0769], ["O", 0.3368, 0.9118, 0.9431], ["Ga", 0.8655, 0.3713, 0.4538], ["O", 0.075, 0.7866, 0.3876], ["Ga", 0.6296, 0.4221, 0.8575], ["O", 0.9125, 0.2896, 0.8987], ["Ga", 0.2049, 0.1567, 0.4323], ["Ga", 0.1873, 0.9908, 0.9371], ["O", 0.2633, 0.8959, 0.5502], ["O", 0.2048, 0.6291, 0.5266], ["O", 0.8578, 0.6633, 0.3276], ["O", 0.2087, 0.1542, 0.5984], ["O", 0.6597, 0.1185, 0.6381], ["O", 0.4423, 0.0994, 0.5004], ["O", 0.0757, 0.2388, 0.3794], ["O", 0.7021, 0.5218, 0.2424], ["O", 0.7345, 0.6997, 0.1101], ["O", 0.492, 0.9934, 0.7391], ["O", 0.709, 0.4139, 0.4729], ["O", 0.808, 0.1816, 0.0954], ["O", 0.2861, 0.6782, 0.2978], ["Mg", 0.0913, 0.9405, 0.3097], ["Ga", 0.3809, 0.3791, 0.5149], ["O", 0.6228, 0.2849, 0.9485], ["Ga", 0.3138, 0.0511, 0.18], ["Ga", 0.5696, 0.7381, 0.5543], ["Ga", 0.1055, 0.5629, 0.0502], ["O", 0.1801, 0.0271, 0.7793], ["O", 0.4239, 0.6367, 0.8643], ["O", 0.7903, 0.943, 0.6907], ["Ga", 0.2374, 0.1792, 0.753], ["Ga", 0.7238, 0.8382, 0.0225], ["O", 0.461, 0.4181, 0.8531], ["O", 0.1063, 0.4256, 0.9772], ["O", 0.9174, 0.1317, 0.7181], ["O", 0.6379, 0.7736, 0.7018], ["O", 0.3202, 0.4542, 0.6545], ["O", 0.5802, 0.8433, 0.9386], ["O", 0.6621, 0.5449, 0.9561], ["O", 0.0644, 0.4238, 0.6886], ["O", 0.5089, 0.1038, 0.9732], ["Ga", 0.6715, 0.1337, 0.0074], ["Ga", 0.6429, 0.3945, 0.6133], ["O", 0.8303, 0.0066, 0.4593], ["O", 0.6733, 0.9901, 0.089], ["Ga", 0.6983, 0.7053, 0.2767], ["O", 0.2595, 0.6029, 0.02], ["Ga", 0.0708, 0.7897, 0.7816], ["O", 0.9661, 0.0441, 0.253], ["Ga", 0.3797, 0.4978, 0.9771], ["Ga", 0.441, 0.5468, 0.7256], ["Ga", 0.9467, 0.5518, 0.6898], ["Ga", 0.1292, 0.7006, 0.2647], ["O", 0.0725, 0.0323, 0.4705], ["O", 0.599, 0.0773, 0.3274], ["O", 0.8738, 0.8971, 0.0637], ["O", 0.1083, 0.8284, 0.1635], ["O", 0.1404, 0.8247, 0.9232], ["Ga", 0.151, 0.7833, 0.5236], ["O", 0.928, 0.3972, 0.3058], ["Ga", 0.9124, 0.0158, 0.8391], ["O", 0.6685, 0.864, 0.293], ["Ga", 0.4162, 0.7641, 0.2594], ["Ga", 0.0381, 0.3748, 0.8415], ["Mg", 0.4131, 0.934, 0.4913]]}, "structure_after_r2scan": {"lattice_angstrom": [[11.406, 0.224, -0.025], [0.224, 11.577, -0.031], [-0.025, -0.031, 11.49]], "sites_fractional": [["Ga", 0.6264, 0.9473, 0.6781], ["O", 0.6692, 0.6633, 0.4513], ["O", 0.0155, 0.0364, 0.967], ["O", 0.3938, 0.2076, 0.7657], ["Ga", 0.3563, 0.6443, 0.4581], ["O", 0.0673, 0.8603, 0.6433], ["O", 0.0344, 0.2586, 0.1196], ["Ga", 0.1831, 0.2746, 0.0324], ["Mg", 0.3073, 0.7486, 0.9405], ["Mg", 0.5953, 0.6988, 0.8544], ["Ga", 0.8373, 0.5957, 0.9652], ["O", 0.7223, 0.3351, 0.7423], ["O", 0.5851, 0.9044, 0.5239], ["Ga", 0.8845, 0.5326, 0.2301], ["O", 0.8714, 0.6887, 0.6323], ["Ga", 0.8038, 0.7879, 0.7415], ["O", 0.2265, 0.3485, 0.1906], ["O", 0.2457, 0.0355, 0.3253], ["O", 0.4698, 0.4718, 0.1122], ["O", 0.7681, 0.7252, 0.8861], ["O", 0.9331, 0.8517, 0.8333], ["Ga", 0.6059, 0.5579, 0.1119], ["O", 0.5411, 0.6886, 0.1934], ["Ga", 0.8108, 0.2199, 0.806], ["O", 0.5138, 0.3268, 0.3018], ["Ga", 0.3954, 0.3331, 0.1852], ["O", 0.5112, 0.3083, 0.5821], ["O", 0.2262, 0.1025, 0.054], ["Ga", 0.8129, 0.0863, 0.5973], ["O", 0.0601, 0.5705, 0.2084], ["Ga", 0.893, 0.3123, 0.059], ["Ga", 0.473, 0.1858, 0.3641], ["O", 0.4432, 0.7758, 0.4149], ["Ga", 0.917, 0.0547, 0.1045], ["Ga", 0.6862, 0.9635, 0.4133], ["O", 0.7663, 0.087, 0.8824], ["Ga", 0.1521, 0.9983, 0.6167], ["Ga", 0.9537, 0.1145, 0.3999], ["O", 0.8988, 0.5081, 0.8346], ["O", 0.3471, 0.3193, 0.0138], ["Ga", 0.4587, 0.2544, 0.9093], ["Ga", 0.0134, 0.8168, 0.0333], ["Ga", 0.8256, 0.6315, 0.4856], ["O", 0.4343, 0.6696, 0.6077], ["O", 0.8676, 0.2167, 0.4976], ["Ga", 0.1808, 0.5322, 0.6513], ["O", 0.9881, 0.6637, 0.9988], ["Ga", 0.4782, 0.9666, 0.9015], ["O", 0.4368, 0.5071, 0.432], ["Ga", 0.0815, 0.328, 0.2586], ["O", 0.6014, 0.5167, 0.7113], ["O", 0.314, 0.2797, 0.4187], ["O", 0.1536, 0.257, 0.8642], ["O", 0.4212, 0.9182, 0.1978], ["Mg", 0.5907, 0.4621, 0.358], ["O", 0.0935, 0.6364, 0.7425], ["Ga", 0.4914, 0.1517, 0.6413], ["O", 0.4145, 0.1658, 0.2087], ["Ga", 0.5737, 0.9711, 0.2072], ["O", 0.911, 0.4996, 0.5361], ["O", 0.8683, 0.4712, 0.0796], ["O", 0.3384, 0.9137, 0.9489], ["Ga", 0.8676, 0.3675, 0.4555], ["O", 0.0745, 0.7902, 0.387], ["Ga", 0.6291, 0.4229, 0.8573], ["O", 0.9132, 0.2916, 0.9011], ["Ga", 0.2098, 0.1582, 0.4373], ["Ga", 0.1868, 0.9924, 0.938], ["O", 0.2646, 0.8925, 0.5499], ["O", 0.204, 0.6305, 0.5245], ["O", 0.859, 0.6594, 0.3299], ["O", 0.2059, 0.152, 0.6001], ["O", 0.6541, 0.114, 0.6337], ["O", 0.4335, 0.1003, 0.4988], ["O", 0.0745, 0.2329, 0.3816], ["O", 0.699, 0.5251, 0.2423], ["O", 0.7498, 0.6983, 0.1076], ["O", 0.4886, 0.9967, 0.7411], ["O", 0.7088, 0.4103, 0.4727], ["O", 0.8071, 0.1831, 0.0959], ["O", 0.2876, 0.679, 0.2938], ["Mg", 0.0965, 0.9418, 0.312], ["Ga", 0.3822, 0.3837, 0.5125], ["O", 0.6218, 0.2867, 0.9484], ["Ga", 0.3129, 0.0527, 0.1811], ["Ga", 0.5669, 0.7398, 0.5518], ["Ga", 0.1079, 0.5637, 0.0521], ["O", 0.1846, 0.0286, 0.7805], ["O", 0.4257, 0.6449, 0.8606], ["O", 0.7869, 0.9397, 0.6909], ["Ga", 0.2353, 0.1792, 0.7538], ["Ga", 0.7269, 0.8382, 0.0243], ["O", 0.4585, 0.4223, 0.8544], ["O", 0.1084, 0.4267, 0.9806], ["O", 0.9164, 0.1234, 0.7186], ["O", 0.6351, 0.7739, 0.7003], ["O", 0.325, 0.46, 0.6526], ["O", 0.5827, 0.8469, 0.9407], ["O", 0.6602, 0.545, 0.9573], ["O", 0.0698, 0.4255, 0.6912], ["O", 0.5079, 0.108, 0.9694], ["Ga", 0.6701, 0.1347, 0.0079], ["Ga", 0.6428, 0.3905, 0.6128], ["O", 0.829, 0.0051, 0.4592], ["O", 0.6727, 0.9929, 0.0902], ["Ga", 0.6999, 0.7022, 0.2711], ["O", 0.2602, 0.6036, 0.0179], ["Ga", 0.0724, 0.788, 0.7825], ["O", 0.9681, 0.0456, 0.2536], ["Ga", 0.3768, 0.4933, 0.9802], ["Ga", 0.4403, 0.5547, 0.7245], ["Ga", 0.9467, 0.551, 0.6916], ["Ga", 0.128, 0.7029, 0.2646], ["O", 0.0725, 0.0276, 0.4727], ["O", 0.5968, 0.0729, 0.3298], ["O", 0.8751, 0.8998, 0.0626], ["O", 0.111, 0.8295, 0.1629], ["O", 0.1435, 0.8254, 0.9223], ["Ga", 0.1493, 0.7858, 0.5245], ["O", 0.931, 0.3976, 0.3086], ["Ga", 0.911, 0.0097, 0.8398], ["O", 0.6704, 0.8606, 0.2913], ["Ga", 0.4149, 0.7649, 0.2547], ["Ga", 0.0353, 0.381, 0.8454], ["Mg", 0.406, 0.9364, 0.4769]]}, "run_times": ["r²SCAN and HSE06 on the channel's crystal in our DFT code (8 atoms): 44 s on 16 vCPUs (Intel Xeon).", "melt, quench and vibrations of the glass with PET-MAD, 6 runs (125 atoms): 1,055 to 1,255 s each on 4 vCPUs (Intel Xeon).", "r²SCAN relaxation of the glass in our DFT code, 6 runs (125 atoms): 165 to 654 s each on 16 vCPUs (AMD EPYC, Intel Xeon).", "levels of the glass in our DFT code, once with HSE06 and twice with dielectric-dependent PBE0, 6 runs (125 atoms): 412 to 789 s each on 16 vCPUs (AMD EPYC, Intel Xeon).", "melt and quench of the insulator on the channel with PET-MAD, 10 runs (256 atoms): 844 to 1,543 s each on 16 vCPUs (AMD EPYC, Intel Xeon).", "r²SCAN relaxation of the stack in our DFT code, 10 runs (256 atoms): 254 to 946 s each on 16 vCPUs (AMD EPYC, Intel Xeon)."]}